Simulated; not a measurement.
{"material": "amorphous SiO₂/largely crystalline HfO₂ with an oxide layer of 75% Lu and 25% Sc", "family": "dipole layers between amorphous silica and largely crystalline hafnia", "design": {"dopant": "Sc", "codopant": "Lu", "share": 75}, "added_cations_1e14_per_cm2": {"Lu": 5.44, "Sc": 1.81}, "method": "Learned potentials made this structure. NEP89 quenched the two films, and PET-MAD relaxed them, and then, with every mass set to 25 u, melted the middle of the stack at 5000 K, held it at 3200 K for 4.5 ps, cooled it to 1400 K in 9 ps and then to 100 K, and relaxed it. r²SCAN at 500 eV (PAW, Γ point, dipole correction) then relaxed it for up to 12 steps, towards 0.12 eV/Å. Atoms tagged 0 stayed where the potentials put them, and those tagged 2 moved as one body. The undoped stacks' and crystalline oxides' values were calculated beforehand in the DFT code, with the same PAW files. A threshold shift is the vacuum step of a blank, which is the same stack with a layer of HfO₂, less this stack's.", "check_against_measurements": "This method missed its check: for six elements, differences between mean shifts were 0.32 V off, where 0.25 was allowed and predicting no change gives 0.44. That supports a large change's direction, and not its size. The other quantities are unchecked. No measured shift was compared for Lu. Measured with Sc alone, in other stacks: −0.05 V for a whole film of its oxide, with fixed charge taken out (Adachi et al., ECS Transactions 11(4), 157, 2007).", "limits": "There is no silicon channel, gate metal or fixed charge, and the layer was put at the interface by hand. The potentials have no explicit long-range electrostatics. PET-MAD's energies favour large dipoles more than r²SCAN's do, so it probably exaggerates differences between layers. The slab's free faces can set its gap. The melt's height is fixed by an assumed volume for each oxide, which the added thickness mostly repeats.", "note": "This is one small glass. Its step scatters from glass to glass by 0.6 to 1.2 V, depending on the layer, so only the mean of many is a prediction. A state's shares are as the DFT code divides it among the atoms, and another division would give other shares.", "zero_of_the_shifts": "The blank only adds HfO₂ to HfO₂, which should shift nothing, yet its vacuum step lies 0.26 ± 0.05 V from that of the stack with no layer, for an unknown cause. So the zero of these shifts is unsure by about that much, and those from the blank were mostly more negative than the measured ones. This layer's mean shift is negative from the blank and positive from the stack with no layer, so the calculation doesn't show which way it moves a threshold.", "threshold_shift_of_all_cells_V": {"mean": -0.256, "standard_error": 0.078, "cells": 124, "mean_from_the_stack_with_no_layer": 0.012}, "r2SCAN": {"vacuum_step_hafnia_less_silica_eV": -0.602, "slab_gap_eV": 3.989, "highest_filled_state_shares": {"O": 0.95, "Si": 0.0, "Hf": 0.02, "Lu": 0.03, "Sc": 0.0}, "lowest_empty_state_shares": {"O": 0.39, "Si": 0.0, "Hf": 0.61, "Lu": 0.0, "Sc": 0.0}, "threshold_shift_V": -0.366, "largest_force_left_eV_per_angstrom": 0.105, "dopants": {"Lu": {"effective_coordination_number": 4.85, "oxygen_bond_angstrom": 2.197, "share_of_its_oxygens_on_Si": 0.48, "share_of_its_oxygens_on_Hf": 0.64}, "Sc": {"effective_coordination_number": 5.04, "oxygen_bond_angstrom": 2.064, "share_of_its_oxygens_on_Si": 0.11, "share_of_its_oxygens_on_Hf": 0.89}}, "Si_O_Si_bridges": 42, "oxygens_on_one_Si": 12, "O_O_bonds": 0}, "structure_from_the_learned_potentials": {"cell_angstrom": [10.5, 10.5, 29.0], "elements": "O O O Si O O Si O O Si Si Si O O Si Si O Si O Si O Si Si Si O O Si O Si O O O Si Si O O Si O O Si O O Si O O O O O O O O O O Si O Si Si O O Si O O O O O O O O Si O O O O Hf Hf O O O O O O O O Hf Hf O O Hf O O O Hf O O O O Hf Hf O O O O Hf O Hf O O O Hf O Hf Hf O O O O O Hf Hf Hf O O O Hf Hf O O Hf O Hf O O O Hf O Hf O O O O Hf O Hf O O O Lu O Lu O O Sc O Lu Lu Lu O O Lu O Sc O O O", "tags": "01101111001111000100001000001101110101111011110100001100111001111000101021211221222121121211111111222211122221221211122112212211122222112112221111111111111111111111", "positions_angstrom": [[9.99, 1.163, 5.413], [7.224, 1.233, 10.945], [5.869, 5.734, 14.589], [6.334, 0.602, 7.203], [10.294, 8.103, 9.363], [8.374, 7.051, 14.348], [8.431, 2.347, 10.763], [0.743, 9.434, 11.449], [8.33, 4.993, 7.906], [7.31, 4.896, 9.17], [0.466, 1.588, 9.213], [3.719, 7.556, 9.341], [8.697, 9.672, 10.452], [1.408, 2.554, 10.095], [10.016, 8.405, 7.794], [2.273, 7.023, 7.023], [2.165, 5.665, 6.125], [8.303, 6.855, 12.755], [5.89, 4.426, 8.489], [10.462, 2.546, 6.202], [2.137, 4.033, 8.195], [7.879, 7.685, 5.98], [3.815, 4.401, 12.182], [8.198, 4.75, 6.289], [9.816, 9.944, 7.293], [5.176, 10.099, 6.651], [4.969, 8.501, 6.873], [7.59, 0.715, 6.185], [2.258, 1.258, 17.369], [7.12, 6.394, 9.787], [8.616, 7.689, 7.417], [3.339, 3.285, 13.251], [10.056, 4.481, 11.948], [9.935, 8.724, 10.82], [2.608, 6.528, 8.548], [7.843, 3.715, 10.136], [9.007, 10.452, 5.968], [8.704, 5.353, 12.238], [2.989, 4.534, 10.773], [7.264, 10.272, 10.153], [3.219, 10.427, 11.678], [3.49, 7.952, 6.429], [6.222, 7.366, 10.722], [0.496, 4.616, 13.234], [9.499, 1.538, 9.888], [2.791, 0.067, 16.339], [8.546, 9.016, 5.216], [9.43, 7.724, 11.971], [6.987, 0.029, 8.568], [0.841, 7.789, 7.072], [8.214, 6.169, 5.446], [1.482, 3.083, 5.842], [4.635, 6.985, 10.576], [4.448, 6.436, 14.295], [6.249, 7.796, 6.135], [5.566, 3.624, 7.09], [1.75, 4.098, 9.824], [6.765, 7.125, 12.223], [1.36, 0.24, 9.363], [2.477, 4.132, 6.61], [10.492, 2.224, 7.785], [0.771, 0.761, 17.829], [6.216, 9.068, 10.65], [2.746, 8.693, 9.843], [9.243, 0.184, 15.364], [5.664, 2.043, 7.403], [4.088, 3.887, 6.462], [4.992, 8.235, 8.462], [2.089, 9.94, 10.653], [6.736, 4.058, 6.042], [0.362, 4.787, 10.519], [9.41, 3.754, 5.859], [3.568, 0.423, 21.77], [10.423, 0.395, 19.714], [2.155, 5.679, 22.255], [2.374, 9.252, 20.065], [7.013, 9.691, 13.273], [8.776, 2.181, 23.734], [8.778, 9.177, 23.736], [6.869, 3.389, 18.082], [1.04, 0.43, 21.97], [6.291, 3.931, 21.97], [0.718, 9.18, 23.782], [6.347, 5.286, 18.292], [10.072, 0.429, 23.362], [9.338, 3.708, 18.788], [9.53, 3.197, 16.158], [2.156, 9.179, 22.255], [8.716, 0.66, 18.817], [8.777, 5.681, 23.737], [5.033, 0.634, 14.19], [2.836, 4.845, 17.147], [10.144, 6.434, 18.71], [4.838, 9.176, 18.375], [4.5, 4.297, 18.162], [2.475, 2.652, 16.57], [1.415, 7.573, 19.124], [7.06, 0.297, 14.825], [8.819, 7.424, 21.777], [3.526, 9.177, 23.728], [8.82, 0.425, 21.779], [0.717, 2.18, 23.783], [7.175, 7.301, 15.991], [4.914, 2.904, 15.703], [9.923, 4.926, 17.175], [6.292, 0.432, 21.969], [3.566, 3.927, 21.772], [1.038, 3.929, 21.967], [4.819, 7.429, 23.357], [7.322, 5.969, 19.923], [7.408, 9.181, 22.262], [2.154, 2.181, 22.254], [7.359, 9.092, 20.091], [5.965, 2.18, 23.783], [1.46, 8.554, 17.325], [3.314, 1.354, 18.613], [1.131, 1.004, 14.558], [4.819, 0.429, 23.355], [10.072, 3.929, 23.361], [0.686, 9.862, 15.7], [5.786, 0.908, 19.275], [1.041, 7.429, 21.969], [6.293, 7.431, 21.971], [0.418, 4.062, 19.935], [4.819, 3.929, 23.356], [5.966, 5.679, 23.784], [8.054, 8.199, 17.736], [6.846, 9.924, 18.178], [7.613, 2.184, 14.185], [7.406, 2.181, 22.262], [3.524, 2.178, 23.725], [3.526, 5.681, 23.726], [0.719, 5.678, 23.781], [10.072, 7.429, 23.361], [1.594, 5.711, 20.259], [8.623, 7.582, 19.579], [3.568, 7.425, 21.77], [0.965, 2.147, 20.226], [10.278, 8.893, 19.759], [8.817, 3.928, 21.779], [7.407, 5.68, 22.263], [5.966, 9.182, 23.783], [4.117, 10.439, 19.733], [3.343, 6.131, 15.501], [1.05, 8.352, 14.573], [0.936, 5.48, 16.03], [9.798, 2.121, 14.37], [6.841, 1.078, 16.903], [3.242, 1.739, 14.64], [2.926, 6.624, 18.104], [3.519, 5.88, 13.023], [8.425, 2.245, 17.591], [6.48, 9.201, 16.114], [6.004, 3.579, 14.031], [1.429, 6.318, 14.223], [3.678, 8.203, 16.78], [1.253, 4.22, 18.17], [5.396, 4.21, 12.084], [4.96, 9.582, 12.817], [4.456, 8.056, 14.309], [5.239, 2.367, 17.616], [9.38, 2.907, 12.028], [7.972, 5.64, 16.973], [5.576, 6.752, 17.116]]}, "structure_after_r2SCAN": {"cell_angstrom": [10.5, 10.5, 29.0], "elements": "O O O Si O O Si O O Si Si Si O O Si Si O Si O Si O Si Si Si O O Si O Si O O O Si Si O O Si O O Si O O Si O O O O O O O O O O Si O Si Si O O Si O O O O O O O O Si O O O O Hf Hf O O O O O O O O Hf Hf O O Hf O O O Hf O O O O Hf Hf O O O O Hf O Hf O O O Hf O Hf Hf O O O O O Hf Hf Hf O O O Hf Hf O O Hf O Hf O O O Hf O Hf O O O O Hf O Hf O O O Lu O Lu O O Sc O Lu Lu Lu O O Lu O Sc O O O", "tags": "01101111001111000100001000001101110101111011110100001100111001111000101021211221222121121211111111222211122221221211122112212211122222112112221111111111111111111111", "positions_angstrom": [[9.99, 1.163, 5.413], [7.196, 1.221, 10.911], [5.671, 5.915, 14.416], [6.334, 0.602, 7.203], [10.28, 8.106, 9.36], [8.323, 7.057, 14.285], [8.405, 2.314, 10.713], [0.716, 9.49, 11.38], [8.33, 4.993, 7.906], [7.31, 4.896, 9.17], [0.44, 1.591, 9.206], [3.706, 7.564, 9.332], [8.622, 9.581, 10.511], [1.338, 2.58, 10.111], [10.016, 8.405, 7.794], [2.273, 7.023, 7.023], [2.165, 5.665, 6.125], [8.291, 6.852, 12.699], [5.89, 4.426, 8.489], [10.462, 2.546, 6.202], [2.137, 4.033, 8.195], [7.879, 7.685, 5.98], [3.752, 4.615, 11.999], [8.198, 4.75, 6.289], [9.816, 9.944, 7.293], [5.176, 10.099, 6.651], [4.969, 8.501, 6.873], [7.59, 0.715, 6.185], [1.978, 1.51, 17.093], [7.112, 6.408, 9.745], [8.616, 7.689, 7.417], [3.339, 3.471, 13.05], [9.976, 4.516, 11.81], [9.926, 8.71, 10.821], [2.608, 6.528, 8.548], [7.833, 3.679, 10.081], [9.007, 10.452, 5.968], [8.603, 5.347, 12.131], [2.871, 4.682, 10.642], [7.23, 10.252, 10.154], [3.149, 10.581, 11.556], [3.49, 7.952, 6.429], [6.202, 7.382, 10.672], [0.436, 4.7, 13.061], [9.468, 1.462, 9.862], [2.566, 0.296, 16.115], [8.546, 9.016, 5.216], [9.54, 7.647, 11.98], [6.987, 0.029, 8.568], [0.841, 7.789, 7.072], [8.214, 6.169, 5.446], [1.482, 3.083, 5.842], [4.623, 6.985, 10.551], [4.244, 6.592, 14.126], [6.249, 7.796, 6.135], [5.566, 3.624, 7.09], [1.652, 4.122, 9.768], [6.797, 7.204, 12.15], [1.359, 0.263, 9.269], [2.477, 4.132, 6.61], [10.492, 2.224, 7.785], [0.488, 1.01, 17.524], [6.136, 9.08, 10.581], [2.737, 8.705, 9.84], [9.042, 0.375, 15.133], [5.664, 2.043, 7.403], [4.088, 3.887, 6.462], [4.992, 8.235, 8.462], [2.054, 9.989, 10.572], [6.736, 4.058, 6.042], [0.232, 4.814, 10.358], [9.41, 3.754, 5.859], [3.259, 0.682, 21.461], [10.147, 0.63, 19.421], [1.846, 5.938, 21.946], [2.062, 9.522, 19.764], [6.891, 9.771, 13.146], [8.467, 2.44, 23.425], [8.469, 9.436, 23.427], [6.545, 3.644, 17.85], [0.731, 0.689, 21.66], [5.982, 4.19, 21.661], [0.409, 9.439, 23.472], [6.004, 5.53, 18.062], [9.763, 0.688, 23.053], [9.0, 3.997, 18.515], [9.204, 3.47, 15.908], [1.847, 9.438, 21.946], [8.434, 0.909, 18.555], [8.468, 5.94, 23.428], [4.887, 0.805, 13.946], [2.502, 5.07, 16.898], [9.847, 6.684, 18.437], [4.546, 9.429, 18.11], [4.174, 4.533, 17.879], [2.205, 2.891, 16.272], [1.11, 7.818, 18.852], [6.9, 0.495, 14.624], [8.51, 7.683, 21.468], [3.217, 9.436, 23.419], [8.511, 0.684, 21.47], [0.408, 2.439, 23.474], [6.898, 7.526, 15.762], [4.706, 3.055, 15.458], [9.601, 5.202, 16.888], [5.983, 0.691, 21.66], [3.258, 4.186, 21.463], [0.73, 4.188, 21.658], [4.51, 7.688, 23.048], [7.013, 6.221, 19.662], [7.099, 9.439, 21.953], [1.845, 2.439, 21.945], [7.056, 9.339, 19.8], [5.656, 2.439, 23.474], [1.166, 8.81, 17.076], [3.001, 1.623, 18.359], [0.942, 1.202, 14.307], [4.51, 0.687, 23.046], [9.763, 4.188, 23.052], [0.478, 10.071, 15.456], [5.484, 1.163, 18.987], [0.732, 7.688, 21.66], [5.984, 7.69, 21.662], [0.084, 4.32, 19.644], [4.51, 4.188, 23.047], [5.657, 5.938, 23.475], [7.792, 8.451, 17.455], [6.56, 10.172, 17.914], [7.44, 2.352, 13.901], [7.097, 2.44, 21.952], [3.216, 2.436, 23.416], [3.217, 5.94, 23.417], [0.41, 5.937, 23.472], [9.763, 7.688, 23.052], [1.296, 5.954, 19.95], [8.327, 7.824, 19.293], [3.26, 7.684, 21.461], [0.642, 2.407, 19.925], [9.972, 9.134, 19.487], [8.508, 4.187, 21.47], [7.098, 5.939, 21.954], [5.657, 9.441, 23.474], [3.815, 10.697, 19.448], [3.084, 6.279, 15.253], [0.942, 8.589, 14.33], [0.632, 5.77, 15.764], [9.622, 2.322, 14.193], [6.601, 1.327, 16.639], [3.076, 1.895, 14.388], [2.621, 6.867, 17.827], [3.381, 6.078, 12.802], [8.127, 2.522, 17.373], [6.214, 9.438, 15.887], [5.829, 3.736, 13.828], [1.213, 6.544, 13.966], [3.42, 8.432, 16.534], [0.897, 4.442, 17.864], [5.334, 4.469, 11.861], [4.848, 9.692, 12.667], [4.283, 8.211, 14.164], [4.944, 2.601, 17.378], [9.367, 2.926, 11.929], [7.631, 5.88, 16.779], [5.28, 7.018, 16.87]]}, "run_times": ["melt and quench of 2 cells with the learned potential PET-MAD, 64 runs (164 atoms): 2,024 to 5,140 s each on 4 vCPUs (AMD EPYC, Intel Xeon).", "r²SCAN relaxation, 128 runs (164 atoms): 130 to 1,020 s each on 16 vCPUs (AMD EPYC, Intel Xeon).", "HSE06 single point, 4 runs (164 atoms): 425 to 596 s each on 16 vCPUs (AMD EPYC)."]}